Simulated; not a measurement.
{"formula": "FeTiO3", "space_group": "R-3", "property": "relaxed structure and ground state", "method": {"name": "rVV10", "program": "VASP 6.6.1", "in_general": "The crystal is relaxed with density functional theory in VASP, a plane-wave PAW code, using rVV10, a nonlocal van der Waals functional, with spin. DFT starts from a learned potential's guess (PET-MAD or PET-OMat) where that lies near the starting structure, and from the starting structure too where the guess goes far. A few collinear magnetic orders are tried wherever a moment survives, and the relaxation keeps the starting symmetry unless such an order lowers it. All this is at 0 K, for perfectly ordered crystals, without zero-point energy, spin–orbit coupling or a Hubbard U. VASP gives the energies, forces and stresses, and our own optimiser moves the atoms and the cell, with the stress corrected for the finite cutoff.", "caveats": ["This functional's exchange is a GGA's, which makes a magnetic insulator's gap far too narrow, or closes it. In our test rev-vdW-DF2 gave NiCl₂ 1.0 eV, where HSE06 gave 4.2.", "The ground state's runs didn't search the filling of the open d or f shell, so a state of lower energy, perhaps with a gap, may have been missed."]}, "notes": ["This functional's exchange is a GGA's, which makes a magnetic insulator's gap far too narrow, or closes it. In our test rev-vdW-DF2 gave NiCl₂ 1.0 eV, where HSE06 gave 4.2."], "caution": "Some of these results are doubtful; see the notes after them.", "structure": {"cell": {"a": 5.106, "c": 14.095}, "sites": [["Fe", "6c", 0, 0, 0.1476], ["Ti", "6c", 0, 0, 0.3525], ["O", "18f", 0.0157, 0.3644, 0.9203]], "relaxed_in": "rVV10", "starting_structure": "a measured one from the Crystallography Open Database", "before_relaxation": {"space_group": "R-3", "cell": {"a": 5.088, "c": 14.091}, "sites": [["Fe", "6c", 0, 0, 0.1446], ["Ti", "6c", 0, 0, 0.3536], ["O", "18f", 0.0162, 0.373, 0.9217]]}}, "values": {"volume_Å3_per_atom": 10.61, "density_g_per_cm3": 4.75, "formation_energy_eV_per_atom": -2.393, "band_gap_eV": 0.0, "magnetic_order": "ferromagnetic", "net_spin_moment_μB_per_formula_unit": 4.0, "largest_atomic_spin_moment_μB": 3.35}, "measured": ["Measured at an unlisted temperature: a = 5.088 Å and c = 14.091 Å (Yamanaka et al., Physics and Chemistry of Minerals, 2007; COD 9010912). The relaxed volume is 0.7% larger. In the measured cell, the relaxed fractional coordinates put every atom within 0.05 Å of its measured place."], "notes_on_the_results": {"notes": ["Relaxed FeTiO₃: space group R-3, 10 atoms in the primitive cell, 10.61 Å³ per atom, 4.75 g/cm³", "Neighbours: Fe has 6 O (3 at 2.06 and 3 at 2.18 Å) [FeO₆ octahedron, angles 78 to 100°]. Ti has 6 O (3 at 1.91 and 3 at 2.11 Å) [TiO₆ octahedron, uneven bonds, angles 81 to 102°]. O has 2 Ti at 1.91 and 2.11 Å and 2 Fe at 2.06 and 2.18 Å. The shortest Fe–Ti distance is 2.89 Å, Fe–Fe 3.00 Å and Ti–Ti 3.00 Å.", "Formation energy: −2.393 eV per atom, from ferromagnetic bcc Fe (space group Im-3m), hcp Ti (space group P6_3/mmc) and O₂ molecules.", "Magnetism: undecided, since the lowest states are too close to rank with confidence. One has opposed spins and no net moment, and the results here are for another, which is ferromagnetic, with a net moment of 4.00 μB per formula unit (μ₀M = 0.879 T). The moments within atomic spheres, whose radii are about 0.4 of each atom's shortest bond and so grow with it, are Fe 3.35, O 0.10 μB.", "This is the lowest state found from 14 collinear starts. On the structure relaxed from parallel spins, rougher runs with fewer k-points give the states these energies in meV per Fe, by the share of Fe–Fe pairs that are opposed: parallel, 0; none at 3.00 Å and half at 4.16 Å, +14.8; none at 3.00 Å and all at 4.16 Å, +26; 1/3 at 3.00 Å and none at 4.16 Å, +37; all at 3.00 Å and all at 4.16 Å, +167. With each relaxed and with the full k-points, the best other state lies 2.1 meV per Fe higher. The gap depends on the order: in rVV10 and on the same k-points, the other state, with opposed spins and no net moment, has a gap of 0.22 eV. The list leaves out further states, from +38 up.", "The Fe ions lie on a symmetry axis with their d level partly filled. Uniform strains that split it led to no clearly lower state, but no run started from a Jahn–Teller distortion that alternates from ion to ion. So rVV10 could have missed a gap that needs such a distortion, or an order of the orbitals or charges.", "Band gap (rVV10): none, so it is a metal. The density of states at the Fermi level, averaged over about 0.1 eV, is 0.48 per eV per atom. Its spin polarisation is 100%, in favour of the minority spin. It is a half-metal: the majority spin has a gap of 1.76 eV, with the Fermi level 0.89 eV above the gap's lower edge."]}, "run_times": {"this_calculation": ["VASP, rVV10 single point, 13 runs (10 atoms): from 47 s (50 k-points, spin-polarised, light settings) to 17 min (98 k-points, spin-polarised, light settings) on 16 vCPUs, summing to 42 min.", "VASP, rVV10 single point, 8 runs (spin-polarised): from 1.8 min (20 atoms, 64 k-points, light settings) to 20 min (20 atoms, 256 k-points) on 32 vCPUs, summing to 54 min.", "The learned potential PET-OMat, finite-difference Hessian to precondition DFT's relaxation, 4 runs: from 9 s (20 atoms) to 10 s (10 atoms) on 4 vCPUs (AMD EPYC), summing to 37 s.", "VASP, rVV10 relaxation, 3 runs (10 atoms): from 2.9 min (100 k-points, 3 steps) to 11 min (6×6×6 k-mesh, spin-polarised, 5 steps) on 16 vCPUs, summing to 23 min.", "VASP, rVV10 relaxation (20 atoms, 108 k-points, spin-polarised, 6 steps): 35 min on 32 vCPUs (AMD EPYC).", "VASP, rVV10 single point with band energies (10 atoms, 8×8×8 k-mesh, bands at 322 k-points, spin-polarised): 8.1 min on 16 vCPUs (AMD EPYC).", "Together these used 67 vCPU-hours."]}}